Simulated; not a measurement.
{"formula": "Tl2CoGeO6", "space_group": "R3", "property": "altermagnetism and spin splitting", "method": {"name": "r²SCAN+U (U = 2.3 eV on Co)", "program": "dft", "known_error": "Its classing of a given order agreed with a second analysis for all 137 antiferromagnets in our tests, so it is as sure as the calculated order and structure."}, "notes": ["The values leave out spin–orbit coupling.", "The remaining notes are on the crystal's structure and ground state.", "In our tests on oxides, the gap in r²SCAN with a U missed measured ones by 0.5 eV on average, and was about as often too wide as too narrow.", "r²SCAN+U can choose the wrong magnetic order, or give one to a crystal that really has none."], "values": {"is_altermagnet": false, "largest_spin_moment_within_a_sphere_μB": 2.61}, "structure": {"cell": {"a": 5.396, "c": 13.636}, "sites": [["Tl", "3a", 0, 0, 0], ["Tl", "3a", 0, 0, 0.4994], ["Co", "3a", 0, 0, 0.2334], ["Ge", "3a", 0, 0, 0.7291], ["O", "9b", 0.0113, 0.4011, 0.4689], ["O", "9b", 0.0755, 0.7107, 0.308]], "relaxed_in": "r²SCAN+U (U = 2.3 eV on Co)", "starting_structure": "a calculated one from the Alexandria database"}, "ground_state": {"method": "r²SCAN+U", "program": "dft", "energy_above_hull_meV_per_atom": 47, "magnetic_order": "antiferromagnetic"}, "notes_on_the_results": {"notes": ["In the calculated order, spins are opposed in 2/3 of the Co–Co pairs at 5.40 Å and in 2/3 at 5.51 Å. The real crystal's pattern can be another.", "It isn't an altermagnet, since a translation takes one spin's atoms to the other's, which makes the two spins' bands the same at every k-point. None of the orders that were searched is one."]}}